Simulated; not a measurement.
{"formula": "Ba3BiSb2O9", "space_group": "P-3m1", "property": "optical response and colour of a metal", "method": {"name": "r²SCAN", "program": "dft", "known_error": "In our tests on 21 metals, its reflectance near 633 nm missed the measured one by 4 percentage points in the median, but by 19 to 28 in copper, TiN and AuAl₂, and in an earlier test by 38 in VN."}, "notes": ["The spectrum is that of independent particles, without local fields or spin–orbit coupling. The free electrons' damping isn't calculated, but taken as 0.1 eV. The transitions between bands are smeared by 0.1 eV, and their lifetimes, which would smooth peaks and dips, are left out.", "A reflectance is a flat surface's at normal incidence, and the colour is that of its mirror reflection in daylight. They and ε are means over polarisations. The film is free-standing and has that mean ε, and the sunlight is AM1.5G. The sphere is far smaller than the wavelength, and a value for a range is a mean over photon energy. The dip is the lowest clear local minimum from 390 to 750 nm, and its place is only rough.", "The lowest plasmon is taken as the first energy at which ε₁ rises through zero with an ε₂ under 2, or under 5 if that zero is sharp. The strongest peak of energy loss can lie far higher."], "caution": "The crystal's structure or ground state is in some doubt; see the notes after the results.", "structure": {"cell": {"a": 6.041, "c": 7.416}, "sites": [["Ba", "1a", 0, 0, 0], ["Ba", "2d", "1/3", "2/3", 0.3259], ["Bi", "1b", 0, 0, 0.5], ["Sb", "2d", "1/3", "2/3", 0.8378], ["O", "3e", 0.5, 0, 0], ["O", "6i", 0.1762, 0.8238, 0.6846]], "relaxed_in": "r²SCAN", "starting_structure": "a calculated one from the Alexandria database"}, "values": {"unscreened_plasma_energy_of_free_electrons_eV": 2.1, "least_unscreened_plasma_energy_over_polarisations_eV": 1.44, "polarisation_of_plasmon_and_onset": "across c", "lowest_plasmon_eV": 0.89, "interband_onset_eV": 1.05, "width_of_clear_window_above_plasmon_eV": 0.16, "reflectance_percent": {"450 nm": 29, "550 nm": 14, "633 nm": 12, "650 nm": 13}, "permittivity_at_633_nm": {"ε1": 3.2, "ε2": 1.7}, "dip_in_reflectance": {"wavelength_nm": 410, "reflectance_percent": 8}, "interband_ε2": {"0.5 eV": 0.0, "0.75 eV": 0.11, "1 eV": 1.1, "1.25 eV": 2.0, "1.5 eV": 2.9, "2 eV": 1.4, "3 eV": 1.4, "5 eV": 2.8}, "colour_CIELAB": {"L*": 46, "a*": 0, "b*": -21, "C*": 21}, "sunlight_absorbed_by_an_opaque_piece_percent": 79, "daylight_through_a_10_nm_film_percent": 85, "width_of_hyperbolic_range_eV": 0.26, "absorption_of_a_small_sphere_in_water_um2_per_um3": {"400 to 700 nm": 11, "700 to 1350 nm": 6.0}, "mean_interband_ε2_from_800_to_2500_nm": 1.2}, "ground_state": {"method": "r²SCAN", "program": "dft", "energy_above_hull_meV_per_atom": 66, "magnetic_order": "none"}, "notes_on_the_results": {"notes": ["The free electrons' plasma energy is 2.10 eV (2.4 across c and 1.4 along c). The plasmon is given for light polarised across c, where the crystal conducts best. With the transitions between bands, the lowest plasmon lies at 0.89 eV, where that polarisation's ε₁ rises through zero and ε₂, with the free electrons' part, is 1.2. By axis, the lowest plasmons are: 0.89 eV across c and 0.52 eV along c.", "Up to 8 eV, the mean ε₂ of the transitions between bands has local peaks of 4.4 at 1.6 eV, 7.1 at 2.7 eV, 1.7 at 3.7 eV and 4.5 at 7.4 eV. For light polarised across c, the ε₂ of the transitions between bands first reaches 1 at 1.05 eV. It stays under 1 from the plasmon up to 1.05 eV, which is a clear window of 0.16 eV.", "At 633 nm, depending on the polarisation, it reflects 11% across c and 14% along c, a contrast of 2 points by the unrounded values.", "Between 0.5 and 5 eV, a small sphere of it in water absorbs with its most prominent peak at 0.74 eV, where its cross-section for each volume is 38 μm² per μm³ and ε is −3.4 + 1.4i for the polarisation that absorbs most. The sphere's plasmon needs ε₁ near −3.5 and a small ε₂.", "From 0.57 eV to 0.83 eV the crystal is hyperbolic: ε₁ is negative for one polarisation and positive for another, and in both larger in size than ε₂. The loss matters least at 0.64 eV, where ε is −7.0 + 2.1i across c and 2.7 + 0.79i along c. Its lower end is set by the positive ε₁, and just beyond it ε is 0.98 + 1.1i along c. Its upper end is set by the negative ε₁, and just beyond it ε is −0.97 + 1.2i across c.", "The remaining notes are on the crystal's structure and ground state.", "The ground state's Fermi level lies about 1.7 eV above a gap of about 0.4 eV, with 1 electron between them for every 15 atoms.", "By the formula's charges, its Sb has a partly filled s shell, so in the real crystal those ions may split into two valences and open a gap. In our tests BaBiO₃, SrBiO₃ and BiO₂ were metals with one Bi site, but had gaps in lower forms with two."]}, "run_times": {"this_property": ["r²SCAN single point with independent-particle optics (15 atoms, 288 k-points, 151 bands, k·p interpolation between the k-points): 2.4 min on 4 vCPUs (Intel Xeon)."]}}